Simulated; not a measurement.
{"formula": "Cu5Zn2", "space_group": "C2/c", "property": "relaxed structure and formation energy", "method": {"name": "r²SCAN", "program": "dft", "known_error": "On alloys and other crystals with few anions or none in our tests, it missed measured formation enthalpies by 0.05 eV per atom and volumes by 1.5% on average. Its competing phases and elements may have used any of our builds. Put on one zero, their energies agreed within 0.13 meV per atom in nine of ten, but about one magnetic run in fifty ended in another state."}, "notes": ["A learned potential took the relaxation's first steps, and DFT finished it. No distortion of lower symmetry was looked for, except any that an order of spins or orbitals brings, so the crystal may be unstable against one.", "The hull is built from a list of measured and predicted phases of these elements, in the same method. Most of those were relaxed by a learned potential and then loosely by DFT, which in a few left the potential's cell as it was.", "In our tests the cohesive energies of 22 transition metals missed by 0.4 eV per atom on average, and a compound carries its elements' errors in proportion.", "The states at the Fermi level are averaged over about 0.1 eV.", "A label such as Cu1 counts that element's sites, in the structure's order.", "The formation energy is relative to fcc Cu and hcp Zn.", "Our list of phases has no other structure of this formula, so none was compared."], "values": {"formation_energy_eV_per_atom": -0.072, "energy_above_hull_meV_per_atom": 8, "cohesive_energy_eV_per_atom": 3.27, "band_gap_eV": 0.0, "states_at_fermi_level_per_eV_per_atom": 0.24, "unenhanced_sommerfeld_coefficient_mJ_per_K2_per_mol_of_atoms": 0.58, "density_g_per_cm3": 8.88, "volume_Å3_per_atom": 11.98, "magnetic_order": "none", "dimensions_of_bonding": 3, "is_polar": false, "nearest_neighbours_Å": {"Cu–Zn": 2.52}, "neighbours": {"Cu1": "6 Zn (4 at 2.56 and 2 at 2.59 Å) and 6 Cu (2 at 2.57 and 4 at 2.59 Å) [anticuboctahedron]", "Cu2": "4 Zn at 2.52 to 2.62 Å and 8 Cu at 2.55 to 2.59 Å [anticuboctahedron]", "Cu3": "3 Zn (1 at 2.52, 1 at 2.56 and 1 at 2.57 Å) and 9 Cu at 2.54 to 2.59 Å [anticuboctahedron]", "Zn": "10 Cu at 2.52 to 2.62 Å and 2 Zn at 2.64 and 2.65 Å [anticuboctahedron]"}, "lowest_mixture_of_other_formulas": [{"formula": "Cu3Zn", "space_group": "Pm-3m", "share_of_atoms": 0.902, "formation_energy_eV_per_atom": -0.076, "structure_is_by_analogy": true}, {"formula": "Cu5Zn8", "space_group": "I-43m", "share_of_atoms": 0.098, "formation_energy_eV_per_atom": -0.126, "structure_is_from": "the Materials Project"}], "energy_above_that_mixture_meV_per_atom": 8}, "structure": {"cell": {"a": 11.442, "b": 4.412, "c": 6.656, "beta": 93.46}, "sites": [["Cu", "4e", 0, 0.1693, 0.25], ["Cu", "8f", 0.1439, 0.1693, 0.9649], ["Cu", "8f", 0.2145, 0.3292, 0.3191], ["Zn", "8f", 0.0751, 0.3263, 0.6057]], "relaxed_in": "r²SCAN", "before_relaxation": {"source": "a calculated one from the Alexandria database", "space_group": "C2/c", "cell": {"a": 11.698, "b": 4.429, "c": 6.779, "beta": 93.52}, "sites": [["Cu", "4e", 0, 0.1741, 0.25], ["Cu", "8f", 0.1442, 0.1737, 0.9649], ["Cu", "8f", 0.2144, 0.3247, 0.3194], ["Zn", "8f", 0.0755, 0.3221, 0.606]]}}, "notes_on_the_results": {"notes": ["The relaxed crystal is itself among the listed phases, one from Alexandria.", "No lower state came from starting with parallel spins."]}, "run_times": {"relaxation_and_ground_state": ["The learned potential PET-MAD, first guess at the structure, which DFT may not use (14 atoms): 15 s on 4 vCPUs (AMD EPYC).", "r²SCAN single point, 2 runs (14 atoms): 12 s (60 k-points, spin-polarised) and 14 s (192 k-points, light settings) on 4 vCPUs (Intel Xeon).", "r²SCAN single point, 3 runs (14 atoms): from 9 s (192 k-points, spin-polarised, light settings) to 58 s (576 k-points) on 16 vCPUs, summing to 79 s.", "r²SCAN relaxation, 2 runs (14 atoms, 5 steps): 18 s (240 k-points) and 34 s (576 k-points) on 16 vCPUs (Intel Xeon).", "r²SCAN single point with band energies (14 atoms, 288 k-points, bands at 353 k-points): 24 s on 16 vCPUs (AMD EPYC).", "Together these used 44 vCPU-minutes."]}}